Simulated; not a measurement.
{"fragment": "Rh(CH2CHCH2)2", "formula": "RhC6H10", "face": "Rh(211)", "about": "Part of a network of reactions for the thermal atomic layer deposition of Rh on itself. The slab was cut from the crystal at rev-vdW-DF2's lattice (a = 3.811 Å), and is 8.4 Å thick, with its lowest 50% of atoms held. It has (111) terraces three atoms wide, between (100) steps. In rev-vdW-DF2's tests of this slab with Cl, CO and an adatom, a finer k-mesh than the energies' moved an energy of adsorption by up to 0.02 eV (1.3%), a wider cell (where the site was the same) by 0.006 eV (0.4%), and more held layers by 0.03 eV (1.7%), where the percentages are of those energies' mean size. The clean slab has no moment in rev-vdW-DF2, but r²SCAN+rVV10 has a magnetic state that is 2 meV an atom lower, which isn't used.", "method": "Plane-wave PAW DFT. rev-vdW-DF2 made the structures and vibrations, from starts that learned potentials proposed, and r²SCAN+rVV10, optB88-vdW and RPBE are single points on those structures. optB88-vdW is close kin to rev-vdW-DF2, so their agreement shows little, and RPBE has no dispersion, so it binds large fragments too weakly. A star marks what is adsorbed. Each fragment is alone in its cell on a clean face, where a film that grows is crowded and rough. Energies are electronic, with no zero-point energy unless they say so. The slab is Rh72, with its lowest 36 atoms held, in a cell of 1.07 nm² by 25 Å, with a dipole correction. Its k-mesh is 2×2 shifted for structures and 3×3 for energies, which are extrapolated from a Gaussian smearing of 0.2 eV. Each energy had a search for lower electronic states. rev-vdW-DF2's also tested for a magnet, and the other methods have spin only where it found one. Free molecules and solids were relaxed in rev-vdW-DF2 too, in cells and meshes of their own, and each method has one cutoff for them and the slab. Atoms count as bonded within 1.22 times the sum of their covalent radii plus 0.1 Å, and hollows of different stacking aren't told apart. Wavenumbers are with the slab held still, so by the reduced mass the stretch of a bond to one of its atoms is too low, by up to about half where that atom is much the lighter.", "search": "The learned potential PET-MAD relaxed 112 starts, which were made by docking it at random sites. It then tried 96 changes to the lowest. Another learned potential relaxed 144 more starts. DFT relaxed 5 of the proposed structures.", "known_errors": ["Against 9 binding energies of H, O and small molecules on Ru, Rh and Ir, derived from measurements, the mean absolute error was 0.33 eV (29% of the mean size) in rev-vdW-DF2, 0.49 (43%) in r²SCAN+rVV10, 0.33 (29%) in optB88-vdW and 0.29 (25%) in RPBE. In rev-vdW-DF2, all of them were too strong. RPBE's error is mostly that of NH₃ and two alkanes, which it binds too weakly or not at all. In rev-vdW-DF2, 7 differences between them of over 0.2 eV (0.61 on average) were 25% off, and 100% had the right sign. So rev-vdW-DF2 missed our pass mark (0.2 eV and 25%, with differences under 50% off and 85% right in sign). Trends between faces are barely tested. No measured case had a halogen, a precursor or a large ligand, or was on Mo or a compound.", "In all 26 whole reactions that were checked against tabulated enthalpies (of metal halides, carbonyls and RuO₄), all four methods put the way from the gaseous precursor to the film too far uphill, by a mean 1.6 to 1.9 eV a molecule (47% to 57% of the mean size). Their spread doesn't show this error, and how it's shared among the steps is unknown.", "A random 75 early fragments were searched again, about three times as hard and from another seed. In rev-vdW-DF2 that found a state over 0.1 eV lower (3% of a mean formation energy) in 6 of them, by at most 0.8 eV. The larger ones among them had had about 50 to 65 starts on PET-MAD, where later ones have 112."], "first_starts_that_became_something_else_on_PET-MAD": {"Rh(CH2CHCH2)* + CH2CHCH2*": 9, "Rh(CH2CHCH2)(CH2CHCH)* + H*": 2, "RhH(CH2CHCH2)(CH2CCH2)*": 1, "RhH(CH2CHCH2)(CH2CHCH)*": 1}, "formation_energy_eV": {"reaction": "Rh(solid) + 6 CH4(g) → Rh(CH2CHCH2)2* + 7 H2(g)", "rev-vdW-DF2": 3.59, "r²SCAN+rVV10": 3.79, "optB88-vdW": 3.62, "RPBE": 5.97, "range": "2.38 eV, 56% of their mean size (0.20 eV without RPBE)", "signs": "agree"}, "in_rev-vdW-DF2": {"bonded": "Rh to 5 Rh; C to 2 Rh (×2); H to 1 Rh (×2); C to 1 Rh", "bonds_to_the_slab_Å": {"Rh1–Rh(s)": [2.64, 2.65, 2.65, 2.69, 2.75], "C7–Rh(s)": [2.11, 2.49], "H9–Rh(s)": [1.99], "C13–Rh(s)": [2.22], "C15–Rh(s)": [2.21, 2.26], "H17–Rh(s)": [1.98]}, "own_bonds_Å": {"Rh1–C2": 2.16, "Rh1–C5": 2.24, "C2–C5": 1.41, "C5–C7": 1.48, "C7–H9": 1.14, "Rh1–C10": 2.12, "C10–C13": 1.45, "C13–C15": 1.44}, "bader_charge_e": -0.18, "bader_charges_e": {"Rh1": 0.23, "C2": -0.1, "C5": -0.06, "C7": -0.17, "C10": -0.09, "C13": -0.07, "C15": -0.19}, "work_function_eV": {"clean": 5.15, "with_it": 4.32}, "d_band_centre_of_the_bonded_atoms_when_clean_eV": -1.71, "largest_move_of_a_slab_atom_Å": 0.14, "wavenumbers_cm-1": "80 81 102 122 131 149 155 178 187 320 337 343 390 397 413 461 486 629 697 699 704 869 870 880 899 911 934 956 976 1020 1065 1163 1178 1188 1213 1319 1327 1352 1370 1427 1444 2474 2551 2945 2957 3000 3019 3027 3036 3046 3072", "poses_and_their_eV_above_it_on_the_structures_mesh": [["Rh to 5 Rh; C to 2 Rh (×2); H to 1 Rh (×2); C to 1 Rh", 0.0], ["Rh to 5 Rh; C to 2 Rh; C to 1 Rh (×2)", 0.16], ["Rh to 5 Rh; C to 1 Rh (×4); H to 1 Rh", 0.33], ["Rh to 5 Rh; C to 1 Rh (×5)", 0.44]], "structure_Å": "Rh1 0.00 0.00 0.86; C2 1.67 -0.47 2.14; H3 1.82 0.35 2.84; H4 2.56 -0.74 1.55; C5 0.70 -1.46 2.41; H6 0.03 -1.30 3.26; C7 0.68 -2.84 1.86; H8 0.06 -3.53 2.45; H9 1.74 -3.26 1.79; C10 -1.32 0.81 2.32; H11 -0.72 0.84 3.24; H12 -1.62 1.81 1.98; C13 -2.34 -0.21 2.26; H14 -2.15 -1.13 2.82; C15 -3.71 -0.03 1.84; H16 -4.43 -0.77 2.20; H17 -4.08 1.04 1.93; Rh(s) -1.09 0.95 -1.35; Rh(s) 1.01 -0.76 -1.45; Rh(s) 1.34 1.78 -0.64; Rh(s) -2.53 -0.81 0.13; Rh(s) -0.38 -2.50 0.08; Rh(s) 1.70 -4.17 0.03; Rh(s) -4.62 0.96 0.03"}, "run_times": ["a search for a fragment's poses with the learned potential PET-MAD (89 atoms): 781 s on 16 vCPUs (AMD EPYC).", "relaxations with a learned potential, and not DFT (89 atoms): 39 s on one shared H100.", "rev-vdW-DF2 relaxation of a slab, 6 runs (72 to 89 atoms): 34 to 524 s each on 16 vCPUs (AMD EPYC, Intel Xeon).", "rev-vdW-DF2 single point on a slab, with a search for lower electronic states, 3 runs (72 to 89 atoms): 25 to 478 s each on 16 vCPUs (AMD EPYC).", "r²SCAN+rVV10 single point on a slab, with a search for lower electronic states, 2 runs (72 to 89 atoms): 122 to 187 s each on 16 vCPUs (AMD EPYC).", "optB88-vdW single point on a slab, with a search for lower electronic states, 2 runs (72 to 89 atoms): 38 to 56 s each on 16 vCPUs (AMD EPYC).", "RPBE single point on a slab, with a search for lower electronic states, 2 runs (72 to 89 atoms): 29 to 55 s each on 16 vCPUs (AMD EPYC).", "rev-vdW-DF2 force constants of an adsorbate by finite differences in the DFT code, 3 runs (89 atoms): 587 to 918 s each on 16 vCPUs (AMD EPYC, Intel Xeon)."]}